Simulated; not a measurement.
{"case": "Sb in place of Si at the interface of NiSi(001) on Si(001)", "method": "The results below are calculated by density functional theory, and not measured. Each follows the name of its functional. The learned potential PET-MAD relaxed 305 starting structures. From its lowest and displacements of the best, r²SCAN in our DFT code (PAW, 500 eV, Gaussian smearing of 0.1 eV) relaxed 28 to 0.02 eV/Å on a shifted 3×2 k-mesh, and gave the listed sites' values on 5×4. The slab has a dipole correction. Its two ends are held, at the distance that PET-MAD's relaxation or else the clean cell gave, unless r²SCAN's stress across it was over 0.3 GPa and so reset that. HSE06, also in our DFT code, ran on the whole cell at r²SCAN's structures. Its value is its difference from r²SCAN on 3×2, added to r²SCAN's. Taking that on 2×2 instead moves the energies and shifts that are given by up to 0.01 eV. For 2 of HSE06's sites our DFT code warned that a state with a gap or unpaired electrons might lie lower, which wasn't pursued. Band edges are the bulk crystal's in the same functional, placed in the cell by the potential at its atoms. For the lower density, only each region's lowest site, and any undistorted rival of a distorted one, were relaxed again by r²SCAN in a wider cell, with spin where they had it and values on 2×3. The meshes leave a change of under about 0.03 eV between the densities unresolved. A site has spin only where a moment is given. Nothing has spin–orbit coupling.", "check_against_measurements": "This method failed its check against measurements: r²SCAN missed 14 segregation and partition energies at silicides and germanides by 0.46 eV (root mean square), against 0.28 eV for guessing zero, though nearly all of those rest on one study each and about half weren't at equilibrium. Its shifts at the lowest site missed 22 measured changes in the effective barrier, mostly at unknown densities of dopant, by 0.26 eV, against 0.29 eV for guessing no change, and had the right sign for only 11 of the 15 that were 0.1 eV or more. No measurement tested the segregation energy from the semiconductor's interior, which site is lowest, the barriers themselves, or any value in HSE06 or at the lower density.", "numerical_checks": "In 24 cases at contacts, r²SCAN single points in VASP came within 0.08 eV of our DFT code's for one segregation energy each and any shift, and a finer k-mesh moved those by up to 0.04 eV. A longer search found no lower site for that energy but for a form of Se in Si that only a dense sheet can take. A slab thinner by a fifth moved four dopants' energies at one contact by up to 0.07 eV from the semiconductor's interior and 0.13 eV from the metal's.", "limits": "This is one ordered interface at 0 K, with one dopant atom in each cell. It has no steps, dislocations, vacancies, clusters or second phases, which can dominate a real sample, and nothing tests whether so much of the dopant would dissolve.", "interface": "Calculated figures here are r²SCAN's, unless another method is named. NiSi (MnP type, space group Pnma, with a = 5.11, b = 3.35 and c = 5.57 Å before straining) is laid with its (001) face on Si(001), and its [2 1 0] direction along the semiconductor's [0 1 0]. The semiconductor has r²SCAN's own lattice, and the contact is strained to fit it, by +1.3% along that direction and +2.7% across it, with a shear strain of 0.5%. That leaves it under a mean tension of 3.5 GPa, which a relaxed film lacks. That stress lowers a dopant's energy inside the contact by about 0.11 eV for each 5 Å³ that it adds, and does the opposite for one that shrinks the crystal. This orientation was picked because it fits a small cell, and needn't be the one in which a real film grows. The Si ends in a plane of 5 Si (a whole one has 6), with 1 bond between those atoms. The next plane has 1 Ni, and the one over it 6 Si. At the interface, 1 Si and 1 Ni lie off the contact's own sites, and are counted with it. The bonds from the semiconductor to the contact, up to 1.2 times the sum of the covalent radii, are 8 Si–Ni of 2.30 to 2.79 Å and 7 Si–Si of 2.32 to 2.61 Å. The slab has 30 Å of the semiconductor under 17 Å of the contact. The contact's far face is held on the strained crystal's sites, and is bare. Hydrogen closes every bond of the semiconductor's far face. The learned potential PET-MAD searched over where each crystal ends and how the two lie, with single atoms of Ni and Si added or removed, and r²SCAN relaxed 10 of its lowest structures. The lowest of those was taken. Short anneals with that potential then found no lower arrangement of the same atoms, and in r²SCAN another is only 0.07 eV higher. The search may have missed a lower structure, and kept only abrupt ones, so any mixing or further reaction of the two crystals is left out. The structure wasn't compared with a measured one.", "definitions": "The segregation energy is that of the cell with Sb on the lowest site found at the interface, less that with it on the lowest found in one side's interior, both in place of Si. It is negative where the dopant prefers the interface, which reaches from about 3.4 Å under the boundary to 3.7 Å over it. The boundary is the height at which Si, below, meets NiSi. The energies in sites count from that lowest site at the interface. Every cell is neutral and has one dopant, so in an interior too the dopants form a sheet. Its carriers can pass to the other side, 1 to 2 nm away, so that reference isn't a bulk crystal's at a set Fermi level. The shift is the doped cell's barrier for electrons less the clean cell's, from the electrostatic potential at the deep atoms of each side, so that it includes any band bending in the first 1 to 2 nm. The barrier for holes changes by as much the other way. A barrier lies between the Fermi level and a band edge of bulk Si, and is negative where the Fermi level is in that band. Sb was also tried in place of Ni or as an interstitial, with DFT only where the potential put that near the lowest. Sites that replace different atoms are compared at the chemical potentials that the crystals Si and NiSi set.", "warnings": ["In r²SCAN the fit leaves NiSi under a mean tension of 3.5 GPa, which can move a misfitting dopant's energy there by tenths of an eV from a relaxed film's.", "Some of these results are doubtful; see the notes after them."], "dopant_density_in_1e14_per_cm2": 1.12, "segregation_energy_eV": {"from the interior of Si": {"r2SCAN": -1.23, "HSE06": -1.29}, "from the interior of NiSi": {"r2SCAN": -1.65, "HSE06": -1.6}}, "electron_barrier_shift_eV": {"r2SCAN": -0.18, "HSE06": -0.22}, "lowest_site_at_the_interface": {"relaxed_in": "r2SCAN", "place": "the second atomic layer of Si", "sort": "in place of Si", "height_over_the_boundary_A": -1.2, "neighbours": "1 Ni at 2.47 Å and 3 Si at 2.60 to 2.70 Å", "replaces_atom": 149}, "partition_energy_eV": {"inside NiSi less inside Si": {"r2SCAN": 0.43, "HSE06": 0.31}}, "barriers_eV": {"r2SCAN": {"clean": {"for electrons": 0.67, "for holes": 0.11}, "doped": {"for electrons": 0.49, "for holes": 0.29}}, "HSE06": {"clean": {"for electrons": 0.9, "for holes": 0.25}, "doped": {"for electrons": 0.68, "for holes": 0.47}}}, "at_a_lower_density_in_r2SCAN": {"dopant_density_in_1e14_per_cm2": 0.56, "segregation_energy_eV": {"from the interior of Si": -1.06, "from the interior of NiSi": -1.67}, "electron_barrier_shift_eV": -0.09, "neighbours_at_the_interface": "1 Ni at 2.47 Å and 3 Si at 2.60 to 2.69 Å"}, "sites": [{"relaxed_in": "r2SCAN", "place": "the interior of Si", "sort": "in place of Si", "height_over_the_boundary_A": -13.6, "neighbours": "4 Si at 2.56 to 2.57 Å", "replaces_atom": 74, "counts_as_the_interface": false, "energy_eV": {"r2SCAN": 1.23, "HSE06": 1.29}, "raises_the_upper_ends_levels_against_the_lowers_by_eV": {"r2SCAN": 0.74}}, {"relaxed_in": "r2SCAN", "place": "the seventh atomic layer of Si", "sort": "in place of Si", "height_over_the_boundary_A": -8.1, "neighbours": "4 Si at 2.56 to 2.57 Å", "replaces_atom": 96, "counts_as_the_interface": false, "energy_eV": {"r2SCAN": 0.99}, "raises_the_upper_ends_levels_against_the_lowers_by_eV": {"r2SCAN": 0.72}}, {"relaxed_in": "r2SCAN", "place": "the third atomic layer of Si", "sort": "in place of Si", "height_over_the_boundary_A": -2.6, "neighbours": "4 Si at 2.57 to 2.65 Å", "replaces_atom": 148, "counts_as_the_interface": true, "energy_eV": {"r2SCAN": 0.44, "HSE06": 0.43}, "electron_barrier_shift_eV": {"r2SCAN": -0.32, "HSE06": -0.38}}, {"relaxed_in": "r2SCAN", "place": "the second atomic layer of Si", "sort": "in place of Si", "height_over_the_boundary_A": -1.2, "neighbours": "1 Ni at 2.47 Å and 3 Si at 2.60 to 2.70 Å", "replaces_atom": 149, "counts_as_the_interface": true, "energy_eV": {"r2SCAN": 0.0, "HSE06": 0.0}, "electron_barrier_shift_eV": {"r2SCAN": -0.18, "HSE06": -0.22}}, {"relaxed_in": "r2SCAN", "place": "the first atomic layer of Si", "sort": "in place of Si", "height_over_the_boundary_A": 0.0, "neighbours": "3 Si at 2.54 to 2.64 Å and 1 Ni at 2.63 Å", "replaces_atom": 138, "counts_as_the_interface": true, "energy_eV": {"r2SCAN": 0.16}, "electron_barrier_shift_eV": {"r2SCAN": -0.09}}, {"relaxed_in": "r2SCAN", "place": "the first atomic layer of Si", "sort": "in place of Si", "height_over_the_boundary_A": 0.1, "neighbours": "2 Ni at 2.53 to 2.78 Å and 3 Si at 2.55 to 2.74 Å", "replaces_atom": 120, "counts_as_the_interface": true, "energy_eV": {"r2SCAN": 0.01, "HSE06": 0.02}, "electron_barrier_shift_eV": {"r2SCAN": -0.08, "HSE06": -0.1}}, {"relaxed_in": "r2SCAN", "place": "the second atomic layer of NiSi", "sort": "in place of Si", "height_over_the_boundary_A": 1.1, "neighbours": "4 Ni at 2.52 to 2.60 Å and 1 Si at 2.76 Å", "replaces_atom": 177, "moved_off_that_site_A": 0.4, "counts_as_the_interface": true, "energy_eV": {"r2SCAN": 0.28}, "electron_barrier_shift_eV": {"r2SCAN": -0.01}}, {"relaxed_in": "r2SCAN", "place": "the interior of NiSi", "sort": "in place of Si", "height_over_the_boundary_A": 8.5, "neighbours": "6 Ni at 2.43 to 2.53 Å and 2 Si at 2.83 to 2.84 Å", "replaces_atom": 243, "counts_as_the_interface": false, "energy_eV": {"r2SCAN": 1.66}}, {"relaxed_in": "r2SCAN", "place": "the interior of NiSi", "sort": "in place of Si", "height_over_the_boundary_A": 9.6, "neighbours": "6 Ni at 2.45 to 2.52 Å and 2 Si at 2.84 Å", "replaces_atom": 249, "counts_as_the_interface": false, "energy_eV": {"r2SCAN": 1.65, "HSE06": 1.6}}], "change_in_an_electrons_potential_energy": {"about": "In r²SCAN, with the dopant on that lowest site: the median over the other atoms in slices of 4 Å, against the deep atoms of Si.", "height_over_the_boundary_A": [-29, -26, -22, -18, -14, -10, -5, -2, 2, 6, 10, 14, 16], "eV": [0.0, 0.0, 0.0, 0.0, 0.0, -0.01, -0.01, 0.07, 0.18, 0.18, 0.18, 0.18, 0.18]}, "structures": {"about": "Cartesian positions in Å, both relaxed in r²SCAN. The doped one has the lowest site at the interface, and began from PET-MAD's relaxed structure. Atoms count from 1.", "cell": [[3.8496, 7.6993, 0.0], [-7.6993, 7.6993, 0.0], [0.0, 0.0, 60.9708]], "boundary_z": 37.75, "held_atoms": [1, 2, 9, 10, 17, 18, 25, 26, 33, 34, 41, 42, 49, 50, 51, 52, 53, 54, 55, 56, 57, 58, 59, 60, 204, 205, 206, 207, 220, 221, 222, 223, 236, 237, 238, 239, 252, 253, 254, 255, 268, 269, 270, 271], "clean": ["Si 3.535 7.681 7.873", "Si 0.033 1.907 9.158", "Si -5.745 5.756 10.518", "Si -5.783 7.681 11.877", "Si -0.008 11.530 13.237", "Si -3.854 5.755 14.597", "Si 1.920 9.605 15.958", "Si -1.929 3.830 17.319", "Si -0.315 3.832 7.873", "Si 0.033 5.756 9.159", "Si -5.746 9.605 10.518", "Si 1.917 3.831 11.877", "Si -3.858 7.680 13.237", "Si -3.854 9.605 14.598", "Si -1.929 5.755 15.958", "Si -1.929 7.679 17.318", "Si -0.315 7.681 7.873", "Si 0.033 9.606 9.159", "Si 1.954 5.756 10.518", "Si 1.917 7.681 11.877", "Si -3.858 11.530 13.237", "Si -3.854 13.454 14.597", "Si -1.929 9.605 15.958", "Si -1.929 11.529 17.319", "Si -0.315 11.531 7.873", "Si -3.817 5.756 9.159", "Si -1.896 1.906 10.518", "Si -1.933 3.831 11.877", "Si 3.842 7.680 13.237", "Si -0.005 1.906 14.597", "Si -1.930 13.454 15.958", "Si -5.779 7.679 17.318", "Si -4.165 7.681 7.873", "Si -3.817 9.606 9.159", "Si -1.896 5.756 10.518", "Si -1.933 7.681 11.877", "Si -0.008 3.831 13.237", "Si -0.005 5.755 14.597", "Si -5.779 9.605 15.958", "Si -5.779 11.529 17.319", "Si -4.164 11.531 7.873", "Si -3.816 13.456 9.159", "Si -1.896 9.605 10.518", "Si -1.933 11.530 11.877", "Si -0.008 7.680 13.237", "Si -0.005 9.605 14.598", "Si 1.920 5.755 15.958", "Si 1.920 7.679 17.318", "H 2.062 7.680 7.670", "H -7.448 7.681 6.500", "H 0.252 3.832 6.500", "H -1.788 3.831 7.670", "H -1.788 7.683 7.670", "H 0.252 7.680 6.501", "H -1.788 11.531 7.670", "H -3.599 3.832 6.500", "H -5.638 7.681 7.670", "H -3.597 7.682 6.500", "H -5.637 11.531 7.671", "H -3.597 11.531 6.501", "Si -3.854 15.378 18.679", "Si -0.004 1.904 20.039", "Si -1.928 13.454 21.402", "Si -5.778 7.680 22.763", "Si -0.003 11.527 24.118", "Si -3.856 5.751 25.477", "Si 1.924 9.603 26.849", "Si -1.931 3.830 28.212", "Si -3.853 15.369 29.562", "Si -0.005 3.830 18.680", "Si -0.004 5.755 20.040", "Si -5.779 9.603 21.399", "Si -5.778 11.527 22.759", "Si -3.853 7.681 24.125", "Si -3.852 9.607 25.487", "Si -1.932 5.746 26.836", "Si -1.925 7.673 28.185", "Si -0.009 3.836 29.577", "Si -0.004 7.679 18.678", "Si -0.004 9.603 20.039", "Si 1.921 5.755 21.402", "Si 1.921 7.679 22.764", "Si -3.852 11.526 24.119", "Si -3.852 13.449 25.479", "Si -1.923 9.611 26.846", "Si -1.925 11.536 28.213", "Si -0.003 7.657 29.543", "Si -0.004 11.529 18.680", "Si -3.854 5.755 20.040", "Si 1.921 9.602 21.400", "Si -1.928 3.829 22.758", "Si -3.853 15.379 24.125", "Si -0.003 1.907 25.485", "Si -1.929 13.452 26.841", "Si -5.780 7.679 28.197", "Si -0.003 11.531 29.582", "Si -3.854 7.679 18.678", "Si -3.854 9.603 20.039", "Si -1.929 5.756 21.401", "Si -1.928 7.680 22.763", "Si -0.004 3.827 24.118", "Si -0.004 5.748 25.481", "Si -5.779 9.610 26.848", "Si -5.777 11.531 28.218", "Si -3.848 7.685 29.541", "Si -3.854 11.529 18.680", "Si -3.853 13.454 20.041", "Si -1.929 9.602 21.399", "Si -1.928 11.526 22.758", "Si -0.003 7.679 24.126", "Si 0.000 9.606 25.484", "Si 1.923 5.744 26.839", "Si 1.926 7.666 28.195", "Si -3.847 11.535 29.580", "Si -0.022 1.896 30.914", "Si -5.741 5.768 32.292", "Si -5.772 7.706 33.649", "Si 0.009 11.466 35.071", "Si -4.063 5.712 36.398", "Si -1.727 1.905 37.974", "Si -0.002 5.762 30.946", "Si -5.784 9.593 32.247", "Si -5.773 11.502 33.606", "Si -3.907 7.696 35.088", "Si -3.691 9.689 36.354", "Si -2.002 5.783 37.556", "Si -0.018 9.568 30.900", "Si 1.926 5.772 32.310", "Si 1.911 7.706 33.685", "Si -3.771 11.503 34.866", "Si -3.848 13.397 36.214", "Si -2.267 7.785 38.707", "Si -3.834 5.784 30.920", "Si 1.890 9.587 32.263", "Si -1.997 3.822 33.589", "Si 0.010 0.012 35.015", "Si 0.012 1.956 36.363", "Si -2.168 13.195 37.837", "Si -3.844 9.594 30.916", "Si -1.930 5.791 32.313", "Si -1.928 7.685 33.750", "Si -0.072 3.782 34.877", "Si -0.032 5.691 36.228", "Si -5.747 10.341 37.471", "Si -3.840 13.460 30.950", "Si -1.921 9.555 32.285", "Si -1.840 11.497 33.589", "Si 0.027 7.764 35.120", "Si 0.037 9.645 36.636", "Si 1.928 5.040 37.331", "Ni -5.861 9.662 39.691", "Ni 0.779 4.334 40.373", "Si -3.802 9.717 38.960", "Si -4.628 11.447 40.749", "Ni -2.969 8.458 42.410", "Ni -4.143 10.689 43.003", "Si -5.232 9.022 41.822", "Si 1.263 3.597 43.589", "Ni -0.466 6.515 39.768", "Ni -1.244 9.086 40.318", "Si 1.891 6.129 39.381", "Si 0.825 8.195 40.809", "Ni 2.346 5.218 42.394", "Ni 1.210 7.523 43.044", "Si 0.089 5.824 41.917", "Si -1.030 8.241 43.635", "Ni -2.566 11.567 39.612", "Ni -3.786 13.638 40.447", "Si -0.415 10.983 39.132", "Si -5.179 5.426 40.746", "Ni 0.052 9.830 42.382", "Ni -1.050 12.223 43.012", "Si -2.165 10.650 41.739", "Si -3.324 12.884 43.521", "Ni 2.879 8.185 39.696", "Ni -2.376 2.676 40.278", "Si -6.408 7.429 39.241", "Si -0.033 2.162 40.918", "Ni -6.016 6.835 42.350", "Ni 0.485 1.402 43.096", "Si 3.219 7.462 41.904", "Si -1.842 2.031 43.618", "Ni -3.042 5.229 39.689", "Ni -4.279 7.652 40.189", "Si -1.078 4.114 39.054", "Si -2.252 6.872 41.066", "Ni -0.762 3.649 42.432", "Ni -1.870 5.993 43.142", "Si -2.930 4.332 41.829", "Si -4.090 6.748 43.606", "Ni -1.899 9.864 37.856", "Ni -5.660 9.812 45.120", "Ni 0.883 4.401 45.786", "Si -3.396 9.184 44.576", "Si -4.540 11.441 46.317", "Ni -2.997 8.345 47.832", "Ni -5.662 9.812 50.557", "Ni 0.883 4.413 51.214", "Ni -4.153 10.652 48.504", "Si -3.394 9.131 50.017", "Si -5.266 9.025 47.302", "Si 1.271 3.621 49.037", "Si -4.553 11.446 51.802", "Ni -3.007 8.348 53.259", "Ni -4.162 10.658 53.937", "Si -5.272 9.029 52.725", "Si 1.272 3.640 54.471", "Ni -0.269 6.713 45.117", "Ni -1.424 9.052 45.796", "Si 1.985 6.023 44.569", "Si 0.834 8.346 46.332", "Ni 2.389 5.254 47.828", "Ni -0.272 6.728 50.559", "Ni -1.425 9.032 51.223", "Ni 1.233 7.555 48.509", "Si 1.997 6.041 50.020", "Si 0.123 5.926 47.297", "Si -1.034 8.247 49.049", "Si 0.834 8.366 51.802", "Ni 2.382 5.269 53.259", "Ni 1.227 7.579 53.937", "Si 0.117 5.949 52.725", "Si -1.038 8.259 54.471", "Ni -2.580 11.380 45.085", "Ni -3.731 13.657 45.746", "Si -0.329 10.685 44.543", "Si -1.472 12.988 46.323", "Ni 0.073 9.875 47.836", "Ni -2.580 11.353 50.559", "Ni -3.732 13.654 51.218", "Ni -1.078 12.191 48.509", "Si -0.315 10.665 50.019", "Si -2.190 10.575 47.287", "Si -3.342 12.871 49.044", "Si -1.473 12.986 51.803", "Ni 0.073 9.888 53.259", "Ni -1.082 12.198 53.937", "Si -2.192 10.569 52.725", "Si -3.347 12.879 54.471", "Ni 2.803 8.238 45.111", "Ni -2.222 2.855 45.793", "Si -6.454 7.588 44.573", "Si 0.059 2.181 46.320", "Ni -6.080 6.805 47.826", "Ni 2.806 8.269 50.560", "Ni -2.194 2.874 51.222", "Ni 0.459 1.401 48.505", "Si -6.474 7.587 50.016", "Si 3.204 7.461 47.295", "Si -1.810 2.081 49.048", "Si 0.065 2.207 51.802", "Ni -6.087 6.809 53.259", "Ni 0.458 1.419 53.937", "Si 3.197 7.489 52.725", "Si -1.807 2.100 54.471", "Ni -3.364 5.193 45.120", "Ni -4.494 7.520 45.782", "Si -1.099 4.472 44.618", "Si -2.240 6.822 46.326", "Ni -0.705 3.707 47.825", "Ni -3.352 5.193 50.558", "Ni -4.503 7.495 51.216", "Ni -1.845 6.022 48.505", "Si -1.086 4.501 50.016", "Si -2.967 4.398 47.293", "Si -4.109 6.712 49.042", "Si -2.245 6.828 51.801", "Ni -0.697 3.729 53.259", "Ni -1.852 6.039 53.937", "Si -2.962 4.410 52.725", "Si -4.117 6.719 54.471"], "doped": ["Si 3.535 7.681 7.732", "Si 0.033 1.907 9.017", "Si -5.745 5.755 10.377", "Si -5.781 7.679 11.737", "Si -0.006 11.528 13.097", "Si -3.851 5.753 14.458", "Si 1.924 9.602 15.819", "Si -1.924 3.827 17.180", "Si -0.315 3.832 7.732", "Si 0.033 5.756 9.018", "Si -5.746 9.605 10.377", "Si 1.919 3.830 11.736", "Si -3.855 7.678 13.097", "Si -3.851 9.603 14.458", "Si -1.925 5.752 15.819", "Si -1.924 7.676 17.179", "Si -0.315 7.681 7.732", "Si 0.033 9.606 9.018", "Si 1.954 5.755 10.377", "Si 1.919 7.679 11.737", "Si -3.855 11.528 13.097", "Si -3.851 13.452 14.458", "Si -1.925 9.602 15.819", "Si -1.924 11.526 17.180", "Si -0.315 11.531 7.732", "Si -3.817 5.756 9.017", "Si -1.895 1.905 10.377", "Si -1.931 3.830 11.736", "Si 3.844 7.678 13.097", "Si -0.001 1.904 14.458", "Si -1.925 13.451 15.819", "Si -5.774 7.676 17.179", "Si -4.165 7.681 7.732", "Si -3.817 9.606 9.018", "Si -1.896 5.755 10.377", "Si -1.931 7.679 11.737", "Si -0.006 3.829 13.097", "Si -0.001 5.753 14.458", "Si -5.775 9.602 15.819", "Si -5.774 11.526 17.180", "Si -4.164 11.531 7.732", "Si -3.816 13.456 9.018", "Si -1.896 9.604 10.377", "Si -1.931 11.529 11.737", "Si -0.006 7.678 13.097", "Si -0.001 9.603 14.458", "Si 1.924 5.751 15.819", "Si 1.926 7.676 17.179", "H 2.062 7.680 7.529", "H -7.448 7.681 6.359", "H 0.252 3.832 6.359", "H -1.788 3.831 7.528", "H -1.788 7.683 7.529", "H 0.252 7.680 6.359", "H -1.788 11.531 7.529", "H -3.599 3.832 6.359", "H -5.638 7.681 7.529", "H -3.597 7.682 6.359", "H -5.637 11.531 7.530", "H -3.597 11.531 6.359", "Si -3.848 15.374 18.540", "Si 0.003 1.900 19.901", "Si -1.921 13.449 21.263", "Si -5.770 7.674 22.626", "Si 0.005 11.521 23.981", "Si -3.846 5.744 25.342", "Si 1.935 9.598 26.710", "Si -1.919 3.821 28.078", "Si -3.842 15.366 29.425", "Si 0.001 3.826 18.541", "Si 0.003 5.751 19.902", "Si -5.771 9.597 21.262", "Si -5.769 11.522 22.622", "Si -3.845 7.674 23.987", "Si -3.842 9.599 25.349", "Si -1.922 5.738 26.703", "Si -1.915 7.666 28.052", "Si 0.005 3.827 29.445", "Si 0.002 7.675 18.540", "Si 0.003 9.599 19.901", "Si 1.929 5.750 21.263", "Si 1.930 7.673 22.626", "Si -3.843 11.520 23.982", "Si -3.843 13.442 25.343", "Si -1.913 9.599 26.706", "Si -1.914 11.522 28.073", "Si 0.012 7.652 29.406", "Si 0.001 11.525 18.541", "Si -3.847 5.751 19.902", "Si 1.928 9.597 21.263", "Si -1.920 3.824 22.621", "Si -3.844 15.372 23.988", "Si 0.008 1.902 25.347", "Si -1.919 13.444 26.706", "Si -5.769 7.673 28.061", "Si 0.006 11.517 29.443", "Si -3.849 7.675 18.540", "Si -3.847 9.598 19.901", "Si -1.921 5.750 21.263", "Si -1.920 7.674 22.626", "Si 0.005 3.822 23.981", "Si 0.006 5.742 25.346", "Si -5.768 9.603 26.711", "Si -5.764 11.523 28.084", "Si -3.839 7.676 29.408", "Si -3.848 11.525 18.541", "Si -3.846 13.450 19.902", "Si -1.921 9.597 21.262", "Si -1.920 11.521 22.621", "Si 0.006 7.671 23.988", "Si 0.010 9.599 25.346", "Si 1.934 5.738 26.705", "Si 1.939 7.664 28.057", "Si -3.832 11.521 29.444", "Si -0.004 1.889 30.787", "Si -5.733 5.773 32.158", "Si -5.751 7.699 33.544", "Si 0.015 11.598 34.844", "Si -4.052 5.728 36.312", "Si -1.485 1.936 38.010", "Si 0.021 5.758 30.807", "Si -5.774 9.585 32.136", "Si -5.756 11.493 33.501", "Si -3.893 7.713 35.007", "Si -3.676 9.698 36.310", "Si -2.014 5.780 37.504", "Si -0.007 9.559 30.770", "Si 1.956 5.744 32.169", "Si 1.965 7.677 33.532", "Si -3.763 11.487 34.782", "Si -3.845 13.378 36.132", "Si -2.291 7.750 38.720", "Si -3.830 5.768 30.779", "Si 1.904 9.576 32.131", "Si -1.950 3.824 33.442", "Si 0.032 -0.017 34.915", "Si 0.076 1.935 36.248", "Si -2.162 13.173 37.755", "Si -3.840 9.583 30.789", "Si -1.918 5.781 32.154", "Si -1.954 7.662 33.602", "Si -0.053 3.765 34.779", "Si -0.045 5.642 36.171", "Si -5.723 10.335 37.415", "Si -3.821 13.452 30.803", "Si -1.913 9.546 32.152", "Si -1.871 11.499 33.442", "Si 0.041 7.588 34.877", "Sb 0.113 9.613 36.523", "Si 1.934 5.044 37.280", "Ni -5.898 9.638 39.641", "Ni 0.778 4.346 40.373", "Si -3.820 9.691 38.975", "Si -4.659 11.448 40.736", "Ni -2.972 8.460 42.399", "Ni -4.151 10.685 42.984", "Si -5.241 9.023 41.796", "Si 1.258 3.602 43.592", "Ni -0.445 6.520 39.768", "Ni -1.227 9.084 40.295", "Si 1.898 6.129 39.342", "Si 0.844 8.198 40.806", "Ni 2.342 5.218 42.400", "Ni 1.211 7.529 43.046", "Si 0.090 5.832 41.922", "Si -1.034 8.246 43.634", "Ni -2.613 11.575 39.596", "Ni -3.799 13.636 40.454", "Si -0.462 11.054 39.214", "Si -5.197 5.429 40.736", "Ni 0.044 9.835 42.378", "Ni -1.061 12.223 43.002", "Si -2.169 10.645 41.723", "Si -3.329 12.886 43.516", "Ni 2.920 8.181 39.700", "Ni -2.390 2.689 40.288", "Si -6.404 7.373 39.197", "Si -0.035 2.174 40.926", "Ni -6.015 6.836 42.354", "Ni 0.488 1.406 43.094", "Si 3.219 7.463 41.911", "Si -1.845 2.034 43.612", "Ni -3.026 5.254 39.679", "Ni -4.292 7.640 40.185", "Si -1.082 4.138 39.049", "Si -2.236 6.873 41.070", "Ni -0.766 3.657 42.434", "Ni -1.873 5.997 43.146", "Si -2.935 4.345 41.827", "Si -4.091 6.749 43.604", "Ni -1.943 9.872 37.874", "Ni -5.663 9.813 45.118", "Ni 0.882 4.405 45.791", "Si -3.400 9.188 44.568", "Si -4.543 11.443 46.317", "Ni -2.999 8.347 47.831", "Ni -5.664 9.813 50.557", "Ni 0.882 4.414 51.213", "Ni -4.154 10.654 48.503", "Si -3.395 9.132 50.016", "Si -5.268 9.027 47.300", "Si 1.269 3.622 49.035", "Si -4.554 11.446 51.802", "Ni -3.007 8.349 53.259", "Ni -4.162 10.658 53.937", "Si -5.272 9.029 52.725", "Si 1.272 3.640 54.471", "Ni -0.271 6.717 45.114", "Ni -1.428 9.053 45.794", "Si 1.983 6.025 44.570", "Si 0.832 8.349 46.329", "Ni 2.388 5.256 47.829", "Ni -0.273 6.729 50.557", "Ni -1.425 9.033 51.222", "Ni 1.231 7.557 48.507", "Si 1.996 6.043 50.019", "Si 0.120 5.930 47.297", "Si -1.035 8.248 49.048", "Si 0.833 8.365 51.802", "Ni 2.382 5.269 53.259", "Ni 1.227 7.579 53.937", "Si 0.117 5.949 52.725", "Si -1.038 8.259 54.471", "Ni -2.587 11.380 45.079", "Ni -3.733 13.660 45.745", "Si -0.336 10.688 44.537", "Si -1.476 12.990 46.319", "Ni 0.070 9.877 47.835", "Ni -2.581 11.354 50.557", "Ni -3.733 13.654 51.218", "Ni -1.080 12.192 48.505", "Si -0.316 10.667 50.017", "Si -2.193 10.578 47.283", "Si -3.342 12.873 49.044", "Si -1.473 12.986 51.803", "Ni 0.073 9.888 53.259", "Ni -1.082 12.198 53.937", "Si -2.192 10.569 52.725", "Si -3.347 12.879 54.471", "Ni 2.804 8.244 45.109", "Ni -2.227 2.857 45.788", "Si -6.454 7.590 44.572", "Si 0.057 2.185 46.321", "Ni -6.082 6.806 47.825", "Ni 2.805 8.270 50.560", "Ni -2.195 2.874 51.221", "Ni 0.458 1.403 48.505", "Si -6.475 7.588 50.016", "Si 3.202 7.463 47.293", "Si -1.812 2.082 49.047", "Si 0.065 2.207 51.802", "Ni -6.087 6.809 53.259", "Ni 0.458 1.419 53.937", "Si 3.197 7.489 52.725", "Si -1.807 2.100 54.471", "Ni -3.367 5.194 45.117", "Ni -4.494 7.523 45.781", "Si -1.099 4.476 44.620", "Si -2.243 6.824 46.324", "Ni -0.708 3.709 47.825", "Ni -3.354 5.194 50.558", "Ni -4.504 7.496 51.215", "Ni -1.848 6.023 48.504", "Si -1.089 4.502 50.015", "Si -2.970 4.399 47.291", "Si -4.110 6.712 49.041", "Si -2.245 6.828 51.801", "Ni -0.697 3.729 53.259", "Ni -1.852 6.039 53.937", "Si -2.962 4.410 52.725", "Si -4.117 6.719 54.471"]}, "notes_on_the_results": {"warnings": ["In r²SCAN a site about halfway to the interior of Si differs from the like site there by −0.24 eV, so that reference depends on its depth or its neighbours.", "In r²SCAN the segregation energy from Si changes by +0.17 eV at the lower density, so the main value isn't a lone dopant's."]}, "run_times": ["r²SCAN relaxation in our DFT code, 29 runs (271 to 272 atoms): 442 to 1,024 s each on 16 vCPUs (AMD EPYC).", "search of the dopant's sites with the learned potential PET-MAD (271 atoms): 2,439 s on 16 vCPUs (AMD EPYC).", "r²SCAN single point in our DFT code, 13 runs (2 to 271 atoms): 3 to 457 s each on 16 vCPUs (AMD EPYC).", "r²SCAN single point in our DFT code, 17 runs (271 to 542 atoms): 393 to 866 s each on 32 vCPUs (AMD EPYC).", "HSE06 single point in our DFT code, 6 runs (271 atoms): 431 to 1,128 s each on 60 vCPUs (AMD EPYC, Intel Xeon).", "HSE06 single point in our DFT code, 6 runs (271 atoms): 415 to 524 s each on 32 vCPUs (AMD EPYC).", "r²SCAN relaxation in our DFT code, 4 runs (542 atoms): 555 to 840 s each on 60 vCPUs (AMD EPYC, Intel Xeon).", "r²SCAN band edges of a bulk crystal in our DFT code, 2 runs (2 atoms): 5 s each on 16 vCPUs (AMD EPYC).", "HSE06 band edges of a bulk crystal in our DFT code (2 atoms): 7 s on 16 vCPUs (AMD EPYC)."]}